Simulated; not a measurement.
{"material": "GeO2: its faces' surface energies, its particles' shapes, and the sizes at which its phases cross", "method": "Worked out from our plane-wave PAW calculations of free films in VASP 6.6.1, whose r²SCAN+rVV10 structures were searched with the learned potential PET-MAD. The other functionals are single points on those. One-shot HSE06 is HSE06's energy and levels on r²SCAN+rVV10's orbitals, without self-consistency. A face's surface energy is the mean of its film's two sides, from the thickest film over 1.15 nm that kept its phase, and the lowest of its endings and cells, of which a larger bare one has to gain 0.025 J/m². A polar face counts only with ions that cancel most of its bound charge. A film's energy is its crystal's plus twice its lowest face's, and a particle's is its crystal's plus that of its Wulff shape over the listed faces alone. Phases are compared at equal numbers of cations, and a size is the thickness, or the diameter of a sphere, at the rutile (P4₂/mnm) phase's density. This leaves out edges, surface stress, vibrations, strain, substrates and grain boundaries, and is only rough under about 2 nm. Water's chemical potential is counted from a free molecule's energy at 0 K, and is more negative when it's hotter or drier. 43 of the 43 planned films had ended, and a face isn't listed if all its films left their phase or lost their gap, or if it's polar and none has such ions. A film that is held by symmetry leaves its phase when let go. A method that lacks any face gives no crossing.", "known_errors": ["r²SCAN+rVV10's bare surface energies, as means over Wulff shapes, against 17 measured on oxides, nearly all by calorimetry on powders: 28% off on average (our mark is 25%), and 7 are too large in size; the changes between them are 79% off (mark 50%), and 37 of 49 go the right way. This missed our marks. The measurements disagree too: monoclinic ZrO2 has 3.45 J/m² by its heat of solution (Radha et al., 2009), and 1.93 by that of adsorbing water (Drazin and Castro, 2015).", "r²SCAN+rVV10's shifts of the outer atoms, against 18 from diffraction on TiO2, Al2O3, MgO and ZnO: 64% off on average (our mark is 40%), and 12 are too large in size; 16 of 18 have the right sign. This missed our marks.", "r²SCAN+rVV10's adsorption energies of water, with no vibrations, against 10 heats measured on oxides' powders: 39% off on average (our mark is 25%), and 10 are too large in size; the changes between them are 59% off (mark 50%), and 26 of 33 go the right way. This missed our marks.", "r²SCAN+rVV10's adsorption energies of water and ammonia, with no vibrations, against 6 from thermal desorption off single faces of TiO2 and MgO: 24% off on average (our mark is 25%), and 5 are too large in size; the changes between them are 40% off (mark 50%), and 6 of 6 go the right way. This met our marks.", "r²SCAN+rVV10's surface energies with water, against 7 measured on powders: 62% off on average (our mark is 25%), and 0 are too large in size; the changes between them are 92% off (mark 50%), and 13 of 17 go the right way. This missed our marks.", "r²SCAN+rVV10's crossing sizes for bare spheres, from each phase's mean surface energy and with no allowance for its own shape or density, against the 3 under which HfO2 and ZrO2 are found tetragonal and TiO2 as anatase: HfO2 0.5 nm against 3.7 nm; ZrO2 has the same phase lower at every size, against 24 nm; TiO2 has the same phase lower at every size, against 13 nm (our mark is twofold). This missed our marks.", "A search with twice the effort, from another seed, found a lower form, by over 0.02 J/m², in 0 of 40 bare films that keep their phase. The largest gain was 0.00 J/m², or 0% of their mean surface energy.", "The records give the forms so found, but a film with no such start may have missed as much.", "In PBEsol, Quantum ESPRESSO's energies for each area differ from VASP's by 1.1% on average, in 82 of our bare films.", "On average over the 15 of our bare GeO2 films that had both, one-shot HSE06 differs from self-consistent HSE06 by 0.5% in the energy for each area, +0.01 eV (+0.1%) in the ionisation energy and -0.02 eV (-0.6%) in the gap.", "A search with twice the effort, from another seed, found a lower form, by over 0.02 J/m², in 3 of 34 films with an ending or moved ions that keep their phase. The largest gain was 0.09 J/m², or 8% of their mean surface energy.", "The records give the forms so found, but a film with no such start may have missed as much."], "crystals": {"rutile (P4₂/mnm)": {"energy_over_rutile (P4₂/mnm)_meV_per_cation": {"r²SCAN+rVV10": 0.0, "r²SCAN": 0.0, "PBEsol": 0.0, "LDA": 0.0, "one-shot HSE06": 0.0}, "r²SCAN+rVV10_volume_per_cation_A3": 27.88}, "α-PbO₂-type (Pbcn)": {"energy_over_rutile (P4₂/mnm)_meV_per_cation": {"r²SCAN+rVV10": 99.7, "r²SCAN": 108.8, "PBEsol": 98.0, "LDA": 91.3, "one-shot HSE06": 115.0}, "r²SCAN+rVV10_volume_per_cation_A3": 27.35}}, "bare": {"r²SCAN+rVV10_faces": {"rutile (P4₂/mnm)": {"(110)": {"J_per_m2": 1.46, "layers": 8, "percent_of_the_particle's_area": 35}, "(101)": {"J_per_m2": 2.06, "layers": 10, "percent_of_the_particle's_area": 36}, "(100)": {"J_per_m2": 1.48, "layers": 10, "percent_of_the_particle's_area": 29}, "(001)": {"J_per_m2": 2.57, "layers": 16, "percent_of_the_particle's_area": 0}}, "α-PbO₂-type (Pbcn)": {"(110)": {"J_per_m2": 1.71, "layers": 8, "percent_of_the_particle's_area": 65}, "(001)": {"J_per_m2": 1.73, "layers": 10, "percent_of_the_particle's_area": 33}, "(100)": {"J_per_m2": 2.1, "layers": 12, "percent_of_the_particle's_area": 2}}}, "against_the_rutile (P4₂/mnm)_phase": {"α-PbO₂-type (Pbcn)": {"films": {"r²SCAN+rVV10": "lower at no size", "r²SCAN": "lower at no size", "PBEsol": "lower at no size", "LDA": "lower at no size", "one-shot HSE06": "lower at no size"}, "particles": {"r²SCAN+rVV10": "lower at no size", "r²SCAN": "lower at no size", "PBEsol": "lower at no size", "LDA": "lower at no size", "one-shot HSE06": "lower at no size"}}}}, "with water at a chemical potential of −1.5 eV": {"r²SCAN+rVV10_faces": {"rutile (P4₂/mnm)": {"(110)": {"J_per_m2": 1.3, "layers": 4, "H2O_per_nm2": 5.6, "percent_of_the_particle's_area": 44, "cell": "2×1"}, "(101)": {"J_per_m2": 1.74, "layers": 6, "H2O_per_nm2": 4.3, "percent_of_the_particle's_area": 37, "cell": "2×1"}, "(100)": {"J_per_m2": 1.48, "layers": 10, "H2O_per_nm2": 0.0, "percent_of_the_particle's_area": 17}, "(001)": {"J_per_m2": 1.89, "layers": 10, "H2O_per_nm2": 5.2, "percent_of_the_particle's_area": 2, "cell": "2×2"}}, "α-PbO₂-type (Pbcn)": {"(110)": {"J_per_m2": 1.15, "layers": 4, "H2O_per_nm2": 6.1, "percent_of_the_particle's_area": 63}, "(001)": {"J_per_m2": 1.65, "layers": 6, "H2O_per_nm2": 4.4, "percent_of_the_particle's_area": 26, "cell": "2×1"}, "(100)": {"J_per_m2": 1.21, "layers": 6, "H2O_per_nm2": 3.9, "percent_of_the_particle's_area": 11, "grooved_or_stepped": true}}}, "against_the_rutile (P4₂/mnm)_phase": {"α-PbO₂-type (Pbcn)": {"films": {"r²SCAN+rVV10": "lower under 0.53 nm", "r²SCAN": "lower under 0.59 nm", "PBEsol": "lower at no size over 0.5 nm", "LDA": "lower under 0.71 nm", "one-shot HSE06": "lower at no size over 0.5 nm"}, "particles": {"r²SCAN+rVV10": "lower under 0.73 nm", "r²SCAN": "lower under 0.71 nm", "PBEsol": "lower under 0.75 nm", "LDA": "lower under 1.5 nm", "one-shot HSE06": "lower at no size over 0.5 nm"}}}}, "with water at a chemical potential of −1.0 eV": {"r²SCAN+rVV10_faces": {"rutile (P4₂/mnm)": {"(110)": {"J_per_m2": 0.85, "layers": 4, "H2O_per_nm2": 5.6, "percent_of_the_particle's_area": 57, "cell": "2×1"}, "(101)": {"J_per_m2": 1.08, "layers": 6, "H2O_per_nm2": 10.8, "percent_of_the_particle's_area": 41, "cell": "2×1"}, "(100)": {"J_per_m2": 1.17, "layers": 6, "H2O_per_nm2": 5.9, "percent_of_the_particle's_area": 1, "cell": "2×2"}, "(001)": {"J_per_m2": 1.22, "layers": 10, "H2O_per_nm2": 10.3, "percent_of_the_particle's_area": 1, "cell": "2×2"}}, "α-PbO₂-type (Pbcn)": {"(110)": {"J_per_m2": 0.66, "layers": 4, "H2O_per_nm2": 6.1, "percent_of_the_particle's_area": 76}, "(001)": {"J_per_m2": 1.05, "layers": 6, "H2O_per_nm2": 10.9, "percent_of_the_particle's_area": 24, "cell": "2×1"}, "(100)": {"J_per_m2": 0.89, "layers": 6, "H2O_per_nm2": 3.9, "percent_of_the_particle's_area": 0, "grooved_or_stepped": true}}}, "against_the_rutile (P4₂/mnm)_phase": {"α-PbO₂-type (Pbcn)": {"films": {"r²SCAN+rVV10": "lower under 0.68 nm", "r²SCAN": "lower under 0.63 nm", "PBEsol": "lower under 0.7 nm", "LDA": "lower under 0.65 nm", "one-shot HSE06": "lower under 0.75 nm"}, "particles": {"r²SCAN+rVV10": "lower under 1.3 nm", "r²SCAN": "lower under 1.6 nm", "PBEsol": "lower under 1.9 nm", "LDA": "lower under 1.5 nm", "one-shot HSE06": "lower under 1.9 nm"}}}}}